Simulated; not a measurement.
{"step": "Ru(CH3C(CH)C(CH2)CH3)(CO)3* → Ru(CO)3* + CH3C(CH)C(CH2)CH3*", "face": "CsCl-type RuSi(110)", "about": "Part of a network of reactions for the thermal atomic layer deposition of RuSi on itself. The slab was cut from the crystal at rev-vdW-DF2's lattice (a = 2.931 Å), and is 6.3 Å thick, with its lowest 50% of atoms held and Ru and Si outermost. In rev-vdW-DF2 it had the lowest surface energy of 8 endings of 5 low-index faces that aren't polar, each in its smallest cell, at chemical potentials midway between those of the film's equilibria with its two neighbouring solids. In rev-vdW-DF2's tests of this slab with Cl, CO and an adatom, a finer k-mesh than the energies' moved an energy of adsorption by up to 0.03 eV (1.5%), a wider cell (where the site was the same) by 0.02 eV (1.1%), and more held layers by 0.04 eV (2.2%), where the percentages are of those energies' mean size. The film is taken to be this form of the crystal, though it may grow in another, or be amorphous.", "method": "Plane-wave PAW DFT in our DFT code. rev-vdW-DF2 made the structures and vibrations, from starts that learned potentials proposed, and r²SCAN+rVV10, optB88-vdW and RPBE are single points on those structures. optB88-vdW is close kin to rev-vdW-DF2, so their agreement shows little, and RPBE has no dispersion, so it binds large fragments too weakly. A star marks what is adsorbed. Each fragment is alone in its cell on a clean face, where a film that grows is crowded and rough. Energies are electronic, with no zero-point energy unless they say so. The slab is Ru56Si56, with its lowest 56 atoms held, in a cell of 1.70 nm² by 25 Å, with a dipole correction. Its k-mesh is 2×2 shifted for structures and 3×3 for energies, which are extrapolated from a Gaussian smearing of 0.2 eV. Each energy had a search for lower electronic states. rev-vdW-DF2's also tested for a magnet, and the other methods have spin only where it found one. Wavenumbers are with the slab held still, so by the reduced mass the stretch of a bond to one of its atoms is too low, by up to about half where that atom is much the lighter. Reactants and products are each at their lowest found, and apart, from runs that aren't among those timed here. Atoms count as bonded within 1.22 times the sum of their covalent radii plus 0.1 Å, and hollows of different stacking aren't told apart.", "search": "The learned potential PET-MAD began 32 scans, and refined the lowest, which it also tried at 24 other places. Another learned potential climbed from 32 copies of the lowest tops. DFT tried 4 of the lowest paths, and a lower one may exist. Moves between sites and conformers are taken to be faster than the step. One calculator jumped between all these structures, which is the likely cause of any warning on its trajectory's energy.", "known_errors": ["Against 15 barriers of small molecules on Ru, Rh, Ir and NiAl, derived from measurements (three are those of functionals that match molecular beams, one of them RPBE), the mean absolute error was 0.41 eV (46% of the mean size) in rev-vdW-DF2, 0.50 (55%) in r²SCAN+rVV10, 0.35 (39%) in optB88-vdW and 0.16 (18%) in RPBE. On average rev-vdW-DF2 put the 7 from the gas 0.56 eV (77%) too low, the 5 splittings on the surface 0.29 eV (31%) too low and the 3 recombinations 0.28 eV (22%) too high. In rev-vdW-DF2, 29 differences between them of over 0.2 eV (0.87 on average) were 58% off, and 86% had the right sign. So rev-vdW-DF2 missed our pass mark (0.2 eV and 25%, with differences under 50% off and 85% right in sign). RPBE met it. Trends between faces are barely tested. No measured case had a halogen, a precursor or a large ligand, or was on Mo or a silicide.", "In all 26 whole reactions that were checked against tabulated enthalpies (of metal halides, carbonyls and RuO₄), all four methods put the way from the gaseous precursor to the film too far uphill, by a mean 1.6 to 1.9 eV a molecule (47% to 57% of the mean size). Their spread doesn't show this error, and how it's shared among the steps is unknown.", "A random 162 steps were searched again on PET-MAD alone, about three times as hard and from another seed. In rev-vdW-DF2 its top was over 0.1 eV lower (about 14% of a typical barrier) in 24, and that much higher in 11. Only 10 of the lower ones were converged saddles that lead to the products, and those were at most 0.5 eV lower.", "As a test of the program alone, VASP made r²SCAN+rVV10 single points on the same structures for 1099 steps of smaller fragments without spin. Its barriers differed from our DFT code's by a mean 0.004 eV (0.6% of their mean size), and by at most 0.03."], "outcome": "The top is a saddle that was converged on DFT's forces, with a negative curvature along its mode. DFT relaxations from its two sides gave the structures before and after it. Those could stop at 0.05 eV/Å, so either may be a shelf and no true minimum.", "top_above_the_reactants_eV": {"rev-vdW-DF2": 0.42, "r²SCAN+rVV10": 0.51, "optB88-vdW": 0.38, "RPBE": 0.23, "range": "0.28 eV, 73% of their mean size (0.13 eV without RPBE)"}, "reaction_energy_eV": {"rev-vdW-DF2": -0.38, "r²SCAN+rVV10": -0.37, "optB88-vdW": -0.34, "RPBE": -0.46, "range": "0.12 eV, 31% of their mean size (0.04 eV without RPBE)", "signs": "agree"}, "rates": {"about": "By transition-state theory, at kT/h over the highest in free energy of the top and the two sides, with no tunnelling, diffusion or count of equivalent paths. Where two fragments meet, a constant is per site, and is to be multiplied by both coverages. The adsorbate's atoms vibrate harmonically on a rigid slab, with imaginary modes and those under 50 cm⁻¹ raised to that, which understates the entropy of what is loosely bound.", "°C": [200, 300, 400], "forward": {"rev-vdW-DF2_zero_point_change_to_the_top_eV": -0.01, "rev-vdW-DF2_prefactor_over_the_top_at_300_°C_per_s": "7.8e+12", "log10_rate_constant_per_s": {"rev-vdW-DF2": [8.4, 9.2, 9.8], "r²SCAN+rVV10": [7.5, 8.5, 9.1], "optB88-vdW": [8.9, 9.6, 10.1], "RPBE": [10.5, 10.9, 11.2], "range": [3.0, 2.4, 2.1], "range_without_RPBE": [1.4, 1.1, 1.0]}}, "backward": {"rev-vdW-DF2_zero_point_change_to_the_top_eV": 0.02, "rev-vdW-DF2_prefactor_over_the_top_at_300_°C_per_s": "1.0e+13", "log10_rate_constant_per_s": {"rev-vdW-DF2": [4.2, 5.8, 6.8], "r²SCAN+rVV10": [3.4, 5.1, 6.2], "optB88-vdW": [5.0, 6.4, 7.4], "RPBE": [5.4, 6.7, 7.7], "range": [2.0, 1.6, 1.5], "range_without_RPBE": [1.6, 1.3, 1.2]}}}, "in_rev-vdW-DF2": {"apart": {"Ru(CH3C(CH)C(CH2)CH3)(CO)3*": "Ru to 2 Ru and 2 Si; C to 1 Ru (×4)", "Ru(CO)3*": "Ru to 2 Ru and 2 Si; C to 1 Ru (×2)", "CH3C(CH)C(CH2)CH3*": "C to 1 Ru and 1 Si; C to 1 Ru (×3)"}, "along_the_path": {"before": {"eV_against_the_top_on_the_structures_mesh": -0.12, "parting_Ru1–C2_Å": 2.38, "bonded": "Ru to 2 Ru and 1 Si; C to 1 Ru and 1 Si; C to 1 Ru (×3)"}, "top": {"eV_against_the_top_on_the_structures_mesh": 0.0, "parting_Ru1–C2_Å": 2.86, "bonded": "Ru to 2 Ru and 1 Si; C to 1 Ru and 1 Si; C to 1 Ru (×3)"}, "after": {"eV_against_the_top_on_the_structures_mesh": -0.06, "parting_Ru1–C2_Å": 3.36, "bonded": "Ru to 2 Ru and 2 Si; C to 1 Ru and 1 Si; C to 1 Ru (×3)"}}, "at_the_top": {"bonds_to_the_slab_Å": {"Ru1–Si(s)": [2.69], "Ru1–Ru(s)": [2.81, 2.82], "C2–Si(s)": [1.92], "C2–Ru(s)": [2.26], "C4–Ru(s)": [2.35], "C9–Ru(s)": [2.39], "C10–Ru(s)": [2.24]}, "own_bonds_Å": {"C2–C4": 1.42, "C4–C5": 1.52, "C4–C9": 1.49, "C9–C10": 1.42, "C9–C13": 1.51, "Ru1–C17": 1.87, "C17–O18": 1.16, "Ru1–C19": 1.91, "C19–O20": 1.16, "Ru1–C21": 1.87, "C21–O22": 1.16}, "bader_charge_e": -0.95, "bader_charges_e": {"Ru1": 0.54, "C2": -0.78, "C4": -0.07, "C5": 0.03, "C9": -0.07, "C10": -0.14, "C13": 0.02, "C17": 0.86, "O18": -1.13, "C19": 0.89, "O20": -1.12, "C21": 0.92, "O22": -1.11}, "work_function_eV": {"clean": 5.13, "with_it": 4.94}, "d_band_centre_of_the_bonded_atoms_when_clean_eV": -1.32, "largest_move_of_a_slab_atom_Å": 0.29, "wavenumbers_cm-1": "38i 26 48 58 64 75 79 93 103 129 144 146 206 251 252 288 306 321 323 351 363 373 416 423 445 455 488 511 511 545 555 562 603 719 794 888 919 950 977 978 996 1001 1069 1174 1245 1320 1342 1353 1364 1411 1421 1433 1447 1454 1916 1942 1991 2915 2920 2976 2995 2999 3014 3019 3031 3077", "structure_Å": "Ru1 0.00 0.00 2.27; C2 -0.80 2.70 1.74; H3 0.19 2.88 2.17; C4 -1.82 3.55 2.22; C5 -1.44 4.63 3.22; H6 -0.39 4.93 3.08; H7 -1.55 4.23 4.24; H8 -2.07 5.52 3.13; C9 -3.24 3.10 2.22; C10 -3.54 1.71 2.16; H11 -4.53 1.40 2.48; H12 -2.75 0.98 2.36; C13 -4.26 4.00 2.88; H14 -4.05 4.03 3.96; H15 -4.24 5.04 2.52; H16 -5.28 3.62 2.75; C17 -0.63 -1.71 2.69; O18 -0.90 -2.74 3.16; C19 1.79 0.22 2.90; O20 2.83 0.22 3.41; C21 -0.72 0.63 3.88; O22 -1.15 1.06 4.87; Si(s) -1.05 1.47 0.28; Ru(s) 1.28 0.61 -0.16; Ru(s) -1.12 -1.02 -0.10; Ru(s) -1.25 4.06 -0.01; Ru(s) -3.56 2.30 0.00"}}, "notes": ["Whatever has over nine atoms other than H is in a wider cell than the rest. Each energy is taken against its own cell's clean slab."], "run_times": ["a search for a fragment's poses with the learned potential PET-MAD (134 atoms): 951 s on 16 vCPUs (AMD EPYC).", "a search for a step's saddles with the learned potential PET-MAD (134 atoms): 2,773 s on 16 vCPUs (AMD EPYC).", "rev-vdW-DF2 search for a saddle and its ends in our DFT code, with the learned potential PET-MAD choosing the steps, 2 runs (134 atoms): 866 to 2,205 s each on 16 vCPUs (AMD EPYC).", "rev-vdW-DF2 relaxation of a slab in our DFT code (112 atoms): 51 s on 16 vCPUs (AMD EPYC).", "rev-vdW-DF2 single point on a slab in our DFT code, with a search for lower electronic states, 3 runs (112 to 134 atoms): 32 to 1,001 s each on 16 vCPUs (AMD EPYC, Intel Xeon).", "r²SCAN+rVV10 single point on a slab in our DFT code, with a search for lower electronic states, 2 runs (112 to 134 atoms): 232 to 299 s each on 16 vCPUs (AMD EPYC).", "optB88-vdW single point on a slab in our DFT code, with a search for lower electronic states, 2 runs (112 to 134 atoms): 64 to 100 s each on 16 vCPUs (AMD EPYC).", "RPBE single point on a slab in our DFT code, with a search for lower electronic states, 2 runs (112 to 134 atoms): 51 to 152 s each on 16 vCPUs (AMD EPYC).", "searches for saddles and their ends with a learned potential, and not DFT (134 atoms): 12 s on one shared H100.", "rev-vdW-DF2 force constants of an adsorbate by finite differences in our DFT code, 4 runs (134 atoms): 792 to 1,182 s each on 16 vCPUs (AMD EPYC)."]}